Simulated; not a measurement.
{"formula": "C12H6Cl4", "space_group": "C2/c", "property": "electric field gradients and quadrupole couplings", "method": {"name": "r²SCAN+rVV10", "program": "dft", "known_error": "In our tests on 74 crystals, 83 quadrupole couplings of various elements lay typically 10% from the measured ones, and within 25% four times in five, though small ones can be far off."}, "notes": ["The gradients are for atoms at rest. Vzz is the tensor's principal value of largest size. A coupling is the size of eQVzz/h, for the isotope's tabulated quadrupole moment Q (Stone, IAEA, INDC(NDS)-0833, 2021). A site's number counts its element's sites in the structure's order.", "Our tests had no ²H. Where water or a CH₃, NH₃ or NH₄ group turns, a measured coupling is an average, and can be far smaller.", "The remaining notes are on the crystal's structure and ground state.", "In a crystal of molecules, the gap in r²SCAN+rVV10 was typically 35 to 45% narrower than by G₀W₀ in our tests."], "caution": "Some of these results are doubtful; see the notes after them.", "values": {"sites": {"C1": {"Vzz_1e21_V_per_m2": 1.83, "asymmetry": 0.44}, "C2": {"Vzz_1e21_V_per_m2": -3.47, "asymmetry": 0.72}, "C3": {"Vzz_1e21_V_per_m2": 2.64, "asymmetry": 0.18}, "C4": {"Vzz_1e21_V_per_m2": 2.39, "asymmetry": 0.19}, "C5": {"Vzz_1e21_V_per_m2": -3.26, "asymmetry": 0.94}, "C6": {"Vzz_1e21_V_per_m2": 2.62, "asymmetry": 0.24}, "H1": {"Vzz_1e21_V_per_m2": 2.85, "asymmetry": 0.07, "isotope": "2H", "quadrupole_coupling_size_MHz": 0.197, "highest_NQR_line_MHz": 0.151}, "H2": {"Vzz_1e21_V_per_m2": 2.88, "asymmetry": 0.08, "isotope": "2H", "quadrupole_coupling_size_MHz": 0.199, "highest_NQR_line_MHz": 0.153}, "H3": {"Vzz_1e21_V_per_m2": 2.87, "asymmetry": 0.07, "isotope": "2H", "quadrupole_coupling_size_MHz": 0.199, "highest_NQR_line_MHz": 0.152}, "Cl1": {"Vzz_1e21_V_per_m2": 35.2, "asymmetry": 0.09, "Vzz_axis": "towards a neighbouring C", "isotope": "35Cl", "quadrupole_coupling_size_MHz": 69.6, "highest_NQR_line_MHz": 34.9}, "Cl2": {"Vzz_1e21_V_per_m2": 35.4, "asymmetry": 0.14, "Vzz_axis": "towards a neighbouring C", "isotope": "35Cl", "quadrupole_coupling_size_MHz": 70.0, "highest_NQR_line_MHz": 35.1}}}, "structure": {"cell": {"a": 12.914, "b": 7.701, "c": 11.238, "beta": 95.98}, "sites": [["C", "8f", 0.0116, 0.2154, 0.3158], ["C", "8f", 0.0398, 0.2887, 0.9896], ["C", "8f", 0.052, 0.2218, 0.5676], ["C", "8f", 0.0601, 0.2871, 0.113], ["C", "8f", 0.104, 0.1484, 0.3746], ["C", "8f", 0.1241, 0.1513, 0.4984], ["H", "8f", 0.0672, 0.2242, 0.6642], ["H", "8f", 0.132, 0.3422, 0.1545], ["H", "8f", 0.1961, 0.0966, 0.5402], ["Cl", "8f", 0.1323, 0.3737, 0.9043], ["Cl", "8f", 0.1981, 0.0545, 0.2951]], "relaxed_in": "r²SCAN+rVV10", "starting_structure": "a measured one from the Crystallography Open Database"}, "ground_state": {"method": "r²SCAN+rVV10", "program": "dft", "energy_above_hull_meV_per_atom": 207, "magnetic_order": "none"}, "notes_on_the_results": {"notes": ["By Löwdin's projections, Cl1's p orbital along the axis of Vzz holds 1.28 electrons, and the two across it 1.94 each on average; Cl2's p orbital along the axis of Vzz holds 1.28 electrons, and the two across it 1.94 each on average. These counts move charge from anions to cations, so they compare only between sites with like neighbours, and to about 0.03 electron. In our tests such counts followed large changes of a gradient, but not always those of about 10%.", "Where the asymmetry is near 1, Vzz's sign and axis say little.", "The remaining notes are on the crystal's structure and ground state.", "Its volume ends 6% smaller than in the measured structure from which it began. The calculation leaves out thermal and zero-point expansion."]}, "run_times": {"this_property": ["r²SCAN+rVV10 single point with electric field gradients (44 atoms, 75 k-points): 11 s on 16 vCPUs (AMD EPYC).", "r²SCAN+rVV10 single point (44 atoms, 75 k-points): 24 s on 16 vCPUs (AMD EPYC).", "Together these used 9.3 vCPU-minutes."]}}